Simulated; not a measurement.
{"formula": "Ge2Te3", "space_group": "P-31m", "property": "surface energy and work function", "of": {"face": "(1 0 -1 0)", "termination": "2 Te, with Ge at 0.15 Å beneath it as cut"}, "method": {"name": "r²SCAN+rVV10 on a slab", "program": "dft", "known_error": "In our r²SCAN tests, work functions were 0.2 eV too low on average and up to 0.7 (37 faces of 16 crystals), and five elements' mean surface energies within 21% of measurement; compounds' are untested."}, "notes": ["The surface stress is rough: in our test on one face of a metal, it went from 0.8 to 1.9 N/m with the mesh and the thickness.", "Layers, chains or molecules can stay where the learned potential left them, with forces under the limit, so the outer atoms' moves are unsure.", "The cut breaks 8.1 Ge–Te (2.93 Å) bonds per nm², for the two new faces together.", "The slab is bare and stoichiometric. A learned potential (PET-OMat) chose its cut and starting positions, from which r²SCAN+rVV10 relaxed it. A reconstruction may have been missed, and no other thickness was tried.", "The values leave out spin–orbit coupling."], "values": {"surface_energy_J_per_m2": 0.34, "work_function_eV": 4.72, "tensile_surface_stress_averaged_over_directions_N_per_m": 0.3, "outer_atoms_move_out_from_slab_middle_A": {"Te": 0.33}}, "structure": {"cell": {"a": 6.936, "c": 7.08}, "sites": [["Ge", "2c", "1/3", "2/3", 0], ["Ge", "2e", 0, 0, 0.1705], ["Te", "6k", 0.358, 0, 0.2683]], "relaxed_in": "r²SCAN+rVV10", "starting_structure": "a calculated one from the Alexandria database", "slab": {"atoms": 30, "thickness_A": 18.0, "surface_cell": {"a": 6.94, "b": 7.08, "gamma": 90.0}}}, "ground_state": {"method": "r²SCAN+rVV10", "program": "dft", "energy_above_hull_meV_per_atom": 19, "magnetic_order": "none"}, "run_times": {"this_property": ["The learned potential PET-OMat, first guess at the structure, which DFT may not use (10 atoms): 8 s on 4 vCPUs (AMD EPYC).", "The learned potential PET-OMat, screening and relaxations of candidate slabs, 3 runs (at most 112 atoms): from 98 s (1 face) to 7.5 min (13 faces) on 16 vCPUs (AMD EPYC), summing to 11 min.", "r²SCAN+rVV10 relaxation in a fixed cell, 5 runs (cell with vacuum): from 18 s (20 atoms, 36 k-points, 6 steps) to 1.8 min (30 atoms, 36 k-points, 11 steps) on 16 vCPUs (AMD EPYC), summing to 5.4 min.", "r²SCAN+rVV10 single point, 8 runs: from 10 s (20 atoms, 64 k-points, cell with vacuum) to 62 s (30 atoms, 64 k-points, cell with vacuum) on 16 vCPUs (AMD EPYC), summing to 5.0 min.", "Together these used 5.7 vCPU-hours.", "These runs were for 5 cuts of its faces together."]}}